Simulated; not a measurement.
{"series": "Ta adatoms on monolayer WS₂, under strain", "what_changes": "the biaxial strain", "about": "These values are gathered from the members' own records, and the series may have further members that aren't given here. A pair of members is compared in the methods that have both. The methods disagree on it if two put it in opposite orders, each by more than any stated margin, and it's otherwise too close to tell if one is within that margin. Signs are counted likewise. A percentage is null where the mean size is within the margin. Agreement between methods doesn't show that they're right.", "quantities": [{"quantity": "adsorption energy, in eV", "methods_and_checks": ["Plane-wave PAW in the DFT code. Sites and paths were searched on a learned potential that was corrected to each member's first method, and were converged in every semilocal one, while any hybrid's values are single points. An adsorption energy is from the clean slab and the free atom, and is negative where the atom binds. Against 26 measured adsorption energies of metal atoms, nearly all on metals, r²SCAN+rVV10's median error is 26% (0.53 eV; always guessing the measured median gives 15%), and it binds too strongly in 21. That misses our mark of 10%."], "members": [{"member": "no strain", "note": "Its own record lists a doubt, and the adatom is only metastable on the surface. A rearranged structure has an adsorption energy of -4.93 eV in r²SCAN+rVV10.", "r²SCAN+rVV10": -2.349, "HSE06+D3(BJ)": -2.293}, {"member": "1.5% of biaxial tension", "note": "Its own record lists a doubt, and the adatom is only metastable on the surface. A rearranged structure has an adsorption energy of -4.87 eV in r²SCAN+rVV10.", "r²SCAN+rVV10": -2.847, "rev-vdW-DF2": -2.976, "PBEsol": -3.54, "HSE06+D3(BJ)": -3.016}, {"member": "3% of biaxial tension", "note": "Its own record lists a doubt, and the adatom is only metastable on the surface. A rearranged structure has an adsorption energy of -4.84 eV in r²SCAN+rVV10.", "r²SCAN+rVV10": -3.295, "rev-vdW-DF2": -3.379, "PBEsol": -3.934, "HSE06+D3(BJ)": -3.478}]}]}